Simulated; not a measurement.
{"formula": "Sr2ZrO4", "space_group": "I4/mmm", "property": "band gap under pressure", "method": {"name": "r²SCAN, from cells of slightly less and more volume with the shape and atoms relaxed, at 0 K", "program": "dft", "known_error": "In our tests of r²SCAN on nine mostly stiff crystals without moments, the gap's dE/d ln V was on average 1.0 eV from the measured one and its dE/dP 7 meV per GPa, though a soft crystal's error per GPa can be many times that."}, "notes": ["The remaining notes are on the crystal's structure and ground state.", "The gap in r²SCAN is typically 20 to 30% too narrow, by our tests."], "caution": "Some of these results are doubtful; see the notes after them.", "values": {"gap_slope_with_pressure_meV_per_GPa": 12.7, "gap_slope_with_log_volume_eV": -1.64, "least_direct_gap_slope_with_log_volume_eV": -0.43, "hydrostatic_bulk_modulus_GPa": 129}, "structure": {"cell": {"a": 4.12, "c": 12.752}, "sites": [["Sr", "4e", 0, 0, 0.3528], ["Zr", "2a", 0, 0, 0], ["O", "4c", 0, 0.5, 0], ["O", "4e", 0, 0, 0.1653]], "relaxed_in": "r²SCAN", "starting_structure": "a calculated one from the Materials Project"}, "ground_state": {"method": "r²SCAN", "program": "dft", "energy_above_hull_meV_per_atom": 34, "band_gap_eV": 3.77, "magnetic_order": "none"}, "notes_on_the_results": {"notes": ["With 2% less and more volume (steps of 0.02 in ln V), and the shape and atoms relaxed, the pressure changes by +2.69 and −2.46 GPa, which is a bulk modulus of 129 GPa. Each 1% of volume changes a by 0.34% and c by 0.33%.", "The r²SCAN gap changes by +32 meV when squeezed and by −33 meV when stretched, so dE/d ln V is −1.64 eV and dE/dP is 12.7 meV per GPa.", "The least direct gap changes by +7 meV when squeezed and by −10 meV when stretched, so its dE/d ln V is −0.43 eV and its dE/dP is 3.4 meV per GPa.", "A slope of under 1 eV in the volume is within the method's error, so even its sign is unsure.", "The remaining notes are on the crystal's structure and ground state.", "Another structure of this formula, one built by analogy in space group P4_2/ncm, lies 20 meV per atom below the crystal."]}, "run_times": {"this_property": ["r²SCAN relaxation in a fixed cell, 5 runs (7 atoms, 400 k-points): from 12 s (1 step) to 24 s (4 steps) on 4 vCPUs (AMD EPYC), summing to 85 s.", "r²SCAN single point with band energies, 3 runs (7 atoms, 100 k-points, bands at 39 k-points): 7 to 9 s each on 4 vCPUs (AMD EPYC), summing to 24 s.", "Together these used 7.3 vCPU-minutes."]}}